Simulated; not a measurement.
{"formula": "Am(CN2)Cl", "space_group": "P2_1/m", "property": "band gap", "method": {"name": "HSE06, without phonons or spin–orbit coupling", "program": "our DFT code", "known_error": "We have no test on such magnets, and in our tests on four magnetic dioxides of actinides HSE06 missed the measured gap by 0.3 eV on average."}, "notes": ["The least direct gap is taken within one spin.", "With americium this gap may depend on the code: in our one test, of its diiodide, VASP's was 0.4 eV narrower than our DFT code's.", "HSE06's band edges were sought on its k-mesh, at points where the ground state's bands lie at or near their edges, and where its own levels pointed to a narrower gap. So a place that symmetry doesn't fix is usually taken from those bands, and is only rough.", "Spin–orbit coupling, which is left out, splits a partly filled f shell, and may change this gap markedly.", "Coordinates of k are in the reciprocal axes of the conventional cell.", "The remaining notes are on the crystal's structure and ground state.", "Nearly all the compounds of Am from which the hull is built are copies of like elements' compounds, so a missing competing phase is likelier than usual.", "A partly filled 5f shell has several states in r²SCAN, and a calculation can end in one that is up to 0.1 eV per atom above the lowest, with another gap and another ranking of the magnetic orders. In our tests against measurement, r²SCAN bound trivalent americium too weakly, by about 0.8 eV for each Am atom, and tetravalent by 0.4. So it can make americium divalent where it really isn't.", "The ground state's moments on americium are the spins alone, without the orbital moments that spin–orbit coupling brings. In trivalent americium, the usual kind, the orbital moment cancels the spin, so americium may really have no moment.", "r²SCAN puts the filled 5f levels of americium too high and the empty ones too low, so the real gap may be much wider than r²SCAN's, as it was by 1.5 to 2 eV in our tests of three dioxides.", "r²SCAN can choose the wrong magnetic order, or give one to a crystal that really has none."], "structure": {"cell": {"a": 5.256, "b": 3.92, "c": 7.464, "beta": 101.51}, "sites": [["Am", "2e", 0.1731, 0.25, 0.2347], ["C", "2e", 0.3544, 0.25, 0.858], ["N", "2e", 0.1282, 0.25, 0.8824], ["N", "2e", 0.5777, 0.25, 0.8388], ["Cl", "2e", 0.7429, 0.25, 0.4564]], "relaxed_in": "r²SCAN", "starting_structure": "a guess, made by putting other elements into another crystal's structure, with its cell estimated from like compounds, by learned potentials and a fit to DFT's volumes"}, "values": {"band_gap_eV": 2.13, "gap_type": "indirect", "valence_top_at": "zone-boundary point k = (0.5, 0, −0.5)", "conduction_bottom_at": "near k = (0.5, 0.39, −0.5)", "least_direct_gap_eV": 2.18, "least_direct_gap_at": "zone-boundary point k = (0.5, 0, −0.5)", "band_gap_with_spin_orbit_eV": null}, "ground_state": {"method": "r²SCAN", "program": "our DFT code", "energy_above_hull_meV_per_atom": 0, "band_gap_eV": 0.16, "band_gap_with_spin_orbit_eV": 0.15, "magnetic_order": "ferromagnetic"}, "notes_on_the_results": {"notes": ["Both edges belong to the majority spin.", "HSE06 with spin–orbit coupling isn't set up here for magnets. The change that the coupling makes in r²SCAN would leave a gap of 2.12 eV, but what it does to this partly filled shell there needn't hold in HSE06."]}, "run_times": {"this_property": ["Our DFT code, HSE06 single point with band energies, 2 runs (10 atoms, 48 k-points, bands at 10 k-points, spin-polarised): 2.7 to 3.1 min each on 16 vCPUs (Intel Xeon).", "Our DFT code, PBEsol+U single point, 2 runs (10 atoms, 18 k-points, spin-polarised): 5 to 12 s each on 4 vCPUs (Intel Xeon).", "Our DFT code, PBEsol+U search for the lowest filling of the orbitals (10 atoms, 18 k-points, spin-polarised, light settings): 26 s on 4 vCPUs (Intel Xeon).", "Together these used 95 vCPU-minutes."]}}